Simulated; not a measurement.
{"formula": "CuFe(NO)(CN)5", "space_group": "I4mm", "property": "effective masses", "method": {"name": "r²SCAN without spin–orbit coupling or phonons, as the bare bands' conductivity masses, averaged over each edge's carriers at 300 K", "program": "The DFT code and BoltzTraP2 26.3.1"}, "notes": ["A carrier's mass is the harmonic mean over directions.", "The distance to the next band is the least at one k-point, among the states within 0.1 eV of the edge.", "The masses are averaged over magnetic domains.", "The moments are held in their order, which a real crystal may have lost at 300 K. Another order, even of nearly the same energy, can halve or double a heavy mass.", "Values are capped at 50 mₑ. A heavier mass is only rough, and the interpolation's noise can make it far too light.", "The remaining notes are on the crystal's structure and ground state.", "r²SCAN can choose the wrong magnetic order, or give one to a crystal that really has none."], "caution": "Some of these results are doubtful; see the notes after them.", "structure": {"cell": {"a": 7.081, "c": 10.929}, "sites": [["Cu", "2a", 0, 0, 0], ["Fe", "2a", 0, 0, 0.481], ["C", "2a", 0, 0, 0.3044], ["C", "8c", 0.1908, 0.1908, 0.4711], ["O", "2a", 0, 0, 0.7342], ["N", "2a", 0, 0, 0.1986], ["N", "2a", 0, 0, 0.6311], ["N", "8c", 0.194, 0.194, 0.9748]], "relaxed_in": "r²SCAN", "starting_structure": "a calculated one from the Materials Project"}, "values": {"electron_mass_mₑ": "over 50", "electron_masses_by_direction_mₑ": {"in the ab plane": 41, "along c": "over 50"}, "electron_density_of_states_mass_mₑ": 17, "effective_density_of_conduction_states_at_300_K_per_cm3": 1.8e+21, "distance_to_the_next_conduction_band_of_its_spin_eV": 0.24, "hole_mass_mₑ": 40, "hole_masses_by_direction_mₑ": {"in the ab plane": "over 50", "along c": 25}, "hole_density_of_states_mass_mₑ": 13, "effective_density_of_valence_states_at_300_K_per_cm3": 1.2e+21, "distance_to_the_next_valence_band_of_its_spin_eV": 0.26}, "ground_state": {"method": "r²SCAN", "program": "dft", "energy_above_hull_meV_per_atom": 553, "magnetic_order": "antiferromagnetic"}, "notes_on_the_results": {"notes": ["Electrons: 41.4 mₑ in the ab plane and 16000 along c, with a harmonic mean of 62. Their density-of-states mass, with all bands and valleys, is 17.0 mₑ. At the edge's own wavevector, the next band of its spin lies 0.31 eV higher. Among the states within 0.1 eV of the edge, that vertical distance falls to about 0.24 eV.", "Holes: 55 mₑ in the ab plane and 25.4 along c, with a harmonic mean of 39.6. Their density-of-states mass, with all bands and valleys, is 13.1 mₑ. At the edge's own wavevector, the next band of its spin lies 0.37 eV lower. Among the states within 0.1 eV of the edge, that vertical distance falls to about 0.26 eV.", "The gap of these bands, 1.90 eV, is well under HSE06's, 3.93, but HSE06 can overstate the gaps of such compounds, so either may be the nearer.", "The magnetic cell is twice as large as the crystal's primitive cell. That folds the bands, so the next band can be the same one, brought from another wavevector.", "The remaining notes are on the crystal's structure and ground state.", "The spins lie 7.1 Å or more apart and hardly couple, so they would be paramagnetic at all but the lowest temperatures.", "Without a U, the gap in r²SCAN of a compound with moments on an open d shell can be several times too narrow."], "on_the_method": {"known_error": "We have no test on magnets or on bands as narrow as its electrons' and holes', whose masses depend strongly on the functional, and whose real carriers often hop as small polarons."}}, "run_times": {"this_property": ["r²SCAN single point with band energies, 5 runs (28 atoms, 108 k-points, spin-polarised): from 25 s (bands at 1 k-point) to 3.5 min (bands at 320 k-points) on 16 vCPUs, summing to 9.2 min.", "BoltzTraP2, band interpolation and Boltzmann transport (28 atoms, 18 bands, 48 irreducible k-points): 4 s on 4 vCPUs (Intel Xeon).", "Together these used 2.4 vCPU-hours."]}}